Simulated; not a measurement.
{"formula": "CsNbB2O6", "space_group": "Pmn2_1", "property": "elastic stiffness", "method": {"name": "r²SCAN, from the stresses under strains of about 1% with the atoms relaxed, at 0 K", "program": "dft", "known_error": "In our tests of r²SCAN on semiconductors and insulators without moments, the bulk modulus was typically 6% from the measured one (167 crystals), and the shear modulus 4%, mostly too high (57)."}, "notes": ["The constants are the independent ones, in Voigt's notation, with x along a and y in the plane of a and b.", "The first three moduli are a polycrystal's, as Hill's means of Reuss's and Voigt's bounds, and they give the sound speeds and the Debye temperature. The hydrostatic bulk modulus is a single crystal's, in the limit of zero pressure. The minimum conductivity is Cahill's estimate of what vibrations alone would carry in the same solid fully disordered, at high temperature, and isn't the crystal's.", "An elastically stable crystal can still have unstable vibrations.", "The remaining notes are on the crystal's structure and ground state.", "In a wide-gap oxide of Ti, V, Nb, Ta, Mo or W, the gap in r²SCAN is typically 0 to 15% below the measured edge of absorption, by our tests."], "caution": "Some of these results are doubtful; see the notes after them.", "structure": {"cell": {"a": 7.579, "b": 3.996, "c": 9.766}, "sites": [["Cs", "2a", 0, 0.0305, 0], ["Nb", "2a", 0, 0.3859, 0.3897], ["B", "4b", 0.1632, 0.5111, 0.678], ["O", "2a", 0, 0.5346, 0.7439], ["O", "2a", 0, 0.937, 0.3889], ["O", "4b", 0.1765, 0.4408, 0.5429], ["O", "4b", 0.191, 0.4346, 0.2551]], "relaxed_in": "r²SCAN", "starting_structure": "a measured one from the Crystallography Open Database"}, "values": {"bulk_modulus_GPa": 57.0, "shear_modulus_GPa": 27.4, "young_modulus_GPa": 70.8, "poisson_ratio": 0.29, "elastically_stable": true, "elastic_constants_GPa": {"C11": 165, "C12": 31.0, "C13": 34.8, "C22": 84.5, "C23": 25.9, "C33": 101, "C44": 7.2, "C55": 86.3, "C66": 10.2}, "density_g_per_cm3": 3.86, "hydrostatic_bulk_modulus_GPa": 54.5, "bulk_modulus_bounds_GPa": [54.5, 59.4], "shear_modulus_bounds_GPa": [16.7, 38.0], "universal_anisotropy_index": 6.5, "bulk_over_shear_modulus": 2.08, "young_moduli_along_x_y_z_GPa": [147, 74.7, 89.1], "linear_compressibilities_along_x_y_z_per_TPa": [3.02, 8.7, 6.62], "longitudinal_sound_speed_km_per_s": 4.92, "transverse_sound_speed_km_per_s": 2.66, "mean_sound_speed_km_per_s": 2.97, "debye_temperature_K": 361, "minimum_lattice_thermal_conductivity_W_per_m_K": 0.95}, "ground_state": {"method": "r²SCAN", "program": "dft", "energy_above_hull_meV_per_atom": 0, "magnetic_order": "none"}, "notes_on_the_results": {"notes": ["The crystal is so anisotropic that its polycrystal's shear modulus, and what follows from that, is only a rough guide."]}, "run_times": {"this_property": ["r²SCAN relaxation in a fixed cell for the elastic constants, 7 runs (20 atoms, 72 k-points): from 9 s (1 step) to 31 s (7 steps) on 16 vCPUs (AMD EPYC), summing to 2.8 min."]}}